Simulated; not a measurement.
{"formula": "TaMo3Fe8", "space_group": "P3m1", "property": "plasma frequency and Fermi velocity", "method": {"name": "r²SCAN", "program": "The DFT code and BoltzTraP2 26.3.1", "known_error": "In our tests on 28 metals, its plasma frequencies missed the measured ones by 13% in the median and were mostly too high, most of all in the magnets Fe and FeSn, at 1.7 and 2.6 times the measured."}, "notes": ["BoltzTraP2 interpolated the bands from 1117 irreducible k-points. The sums over the Fermi surface are at 300 K, without spin–orbit coupling. The plasma frequency is Drude's, unscreened. All electrons are taken to have one mean free path λ, which isn't calculated. Correlations that make electrons heavier are left out.", "These are the figures of the magnetic order that is given, and can change much with that order.", "The remaining notes are on the crystal's structure and ground state.", "r²SCAN puts the magnetic metals Cr, Fe and Co too low in energy beside many of their compounds, so one that has been made can seem unstable, most of all where that element is among its competing phases.", "r²SCAN can give a metal moments that are too large, or that the real one lacks, and can choose the wrong order."], "structure": {"cell": {"a": 4.819, "c": 7.863}, "sites": [["Ta", "1a", 0, 0, 0], ["Mo", "1a", 0, 0, 0.3836], ["Mo", "1b", "1/3", "2/3", 0.4988], ["Mo", "1b", "1/3", "2/3", 0.8749], ["Fe", "1c", "2/3", "1/3", 0.4386], ["Fe", "1c", "2/3", "1/3", 0.9377], ["Fe", "3d", 0.4972, 0.5028, 0.1899], ["Fe", "3d", 0.8359, 0.1641, 0.6879]], "relaxed_in": "r²SCAN", "starting_structure": "a calculated one from the Alexandria database"}, "values": {"plasma_frequency_eV": 2.6, "rms_fermi_velocity_1e5_m_per_s": 2.42, "resistivity_times_mean_free_path_1e-16_ohm_m2": 18.8, "lowest_plasma_frequency_eV": 2.51, "highest_plasma_frequency_eV": 2.64, "resistivity_times_mean_free_path_along_best_axis_1e-16_ohm_m2": 18.4, "resistivity_times_mean_free_path_along_worst_axis_1e-16_ohm_m2": 19.0, "spin_polarisation_of_current_percent": -9}, "ground_state": {"method": "r²SCAN", "program": "dft", "energy_above_hull_meV_per_atom": 119, "magnetic_order": "ferromagnetic"}, "notes_on_the_results": {"notes": ["The plasma frequency is 2.64 eV in the ab plane and 2.51 along c, with a root mean square of 2.60.", "The resistivity times λ is 19.0 × 10⁻¹⁶ Ω m² in the ab plane and 18.4 along c, with a harmonic mean of 18.8.", "The mean plasma frequency is 1.75 eV for the majority spin and 1.92 eV for the minority spin, which add in squares. In these sums the two spins have 0.30 and 0.28 states per eV and atom, with root-mean-square velocities of 2.27 and 2.57 × 10⁵ m/s. With one relaxation time, the current's spin polarisation is 9%, in favour of the minority spin."]}, "run_times": {"this_property": ["r²SCAN single point with band energies, 11 runs (12 atoms, 800 k-points, spin-polarised): from 33 s (bands at 69 k-points) to 77 s (bands at 320 k-points) on 16 vCPUs (AMD EPYC), summing to 11 min.", "BoltzTraP2, band interpolation and Boltzmann transport, 4 runs (12 atoms, 17 bands): from 8 s (69 irreducible k-points) to 18 s (1,117 irreducible k-points) on 4 vCPUs (AMD EPYC), summing to 44 s.", "Together these used 2.9 vCPU-hours."]}}